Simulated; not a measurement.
{"formula": "C12H18BaN8O10", "space_group": "C2", "property": "orbital make-up of the electronic states", "method": {"name": "r²SCAN+rVV10, with Löwdin's projections of the states", "program": "our DFT code", "known_error": "In our tests on 61 crystals, our DFT code and VASP agreed within 0.05 eV on a centre and 1 point on a share nine times in ten, but another choice of orbitals often changes a share by 10 to 60% of itself, and typically moves a centre by 0.1 eV, or by 0.3 for an early metal's d and 0.7 for a metal's p."}, "notes": ["Our DFT code projects the states on free atoms' orbitals, made orthogonal by Löwdin's method, and our own script averages over energy, so counts and shares are approximate.", "A shell's centre is the mean energy of the middle 80% of its filled states, over all its element's atoms, and its marks are the means around their 10% and 90% points. Its count includes its share of the bonds, so a formally empty shell has one too.", "Energies are from the valence-band top, and states are counted down to −12 eV, or −17 for Ba 5p. A shell may have gaps between its marks, so its centre is a mean and needn't be a level. Weight in a distant band can pull a mark far out, and the centre too.", "The shares of the highest filled and the lowest empty state are means over any states that are degenerate with them. Those within 0.3 eV can differ, since a flatter band nearby can outweigh that state.", "The rest of the states lies in shells that aren't named, such as most elements' outer s, or in no orbital, as between the atoms. Most metals' empty p shells aren't projected on, so their neighbours' counts and shares take in part of that weight.", "The empty d shell of Ba is projected on for the shares, and not for the counts.", "The d shell of Ba is wide enough to take in part of the neighbours' states, so its weight in the filled states can be too high.", "These states are calculated without spin–orbit coupling, which would split Ba 5p.", "The remaining notes are on the crystal's structure and ground state.", "The gap in r²SCAN+rVV10 is typically 20 to 30% too narrow, by our tests."], "caution": "Some of these results are doubtful; see the notes after them.", "structure": {"cell": {"a": 24.65, "b": 4.641, "c": 8.18, "beta": 103.92}, "sites": [["Ba", "2a", 0, 0.0157, 0], ["C", "4c", 0.0459, 0.4013, 0.3202], ["C", "4c", 0.0859, 0.5329, 0.4742], ["C", "4c", 0.1433, 0.579, 0.4379], ["C", "4c", 0.1857, 0.6966, 0.5834], ["C", "4c", 0.2228, 0.9868, 0.7855], ["C", "4c", 0.2387, 0.5977, 0.6521], ["O", "4c", 0.0213, 0.1706, 0.3399], ["O", "4c", 0.0408, 0.5307, 0.1826], ["O", "4c", 0.0831, 0.7609, 0.8668], ["O", "4c", 0.1218, 0.0471, 0.0711], ["O", "4c", 0.1677, 0.6765, 1.0123], ["N", "4c", 0.0897, 0.346, 0.6246], ["N", "4c", 0.1251, 0.8257, 0.9845], ["N", "4c", 0.1764, 0.9416, 0.668], ["N", "4c", 0.2386, 0.2845, 0.2203], ["H", "4c", 0.052, 0.243, 0.6153], ["H", "4c", 0.0683, 0.7403, 0.4991], ["H", "4c", 0.0971, 0.4721, 0.7322], ["H", "4c", 0.1215, 0.1871, 0.6368], ["H", "4c", 0.137, 0.7236, 0.3293], ["H", "4c", 0.1584, 0.3741, 0.3996], ["H", "4c", 0.199, 0.273, 0.1467], ["H", "4c", 0.2302, 0.161, 0.875], ["H", "4c", 0.2385, 0.9171, 0.3795]], "relaxed_in": "r²SCAN+rVV10", "starting_structure": "a measured one from the Crystallography Open Database"}, "values": {"filled_shells": {"Ba 5p": {"electrons_per_atom": 6.0, "centre_eV": -10.82, "lower_mark_eV": -11.2, "upper_mark_eV": -8.9}, "C 2p": {"electrons_per_atom": 2.6, "centre_eV": -5.49, "lower_mark_eV": -9.6, "upper_mark_eV": -0.9}, "O 2p": {"electrons_per_atom": 4.6, "centre_eV": -3.53, "lower_mark_eV": -8.5, "upper_mark_eV": -1.1}, "N 2p": {"electrons_per_atom": 3.2, "centre_eV": -6.35, "lower_mark_eV": -9.8, "upper_mark_eV": -1.9}, "H 1s": {"electrons_per_atom": 0.6, "centre_eV": -6.78, "lower_mark_eV": -10.3, "upper_mark_eV": -3.7}}, "shares_within_0.3_eV_of_the_valence_band_top_percent": {"C 2p": 87, "N 2p": 6, "O 2p": 3, "H 1s": 2, "the rest": 1}, "shares_within_0.3_eV_of_the_conduction_band_bottom_percent": {"O 2p": 54, "N 2p": 38, "Ba 5d": 2, "H 1s": 1, "C 2p": 1, "the rest": 4}, "shares_of_the_highest_filled_state_percent": {"C 2p": 87, "N 2p": 7, "O 2p": 3, "H 1s": 2, "the rest": 1}, "shares_of_the_lowest_empty_state_percent": {"O 2p": 51, "N 2p": 37, "Ba 5d": 4, "C 2p": 2, "H 1s": 1, "the rest": 4}}, "ground_state": {"method": "r²SCAN+rVV10", "program": "our DFT code", "energy_above_hull_meV_per_atom": 292, "magnetic_order": "none"}, "notes_on_the_results": {"notes": ["What a shell has below the lowest energy that is counted, as in the 2s bands of N, O and F, is left out, so its count can be short. That limit may run through a band here, so the marks and centres of H 1s may depend on it.", "The highest energy at which Ba 5p holds most of the states is −10.76 eV, with no empty range between that and the next filled states."]}, "run_times": {"this_property": ["Our DFT code, r²SCAN+rVV10 single point with density of states, 2 runs (49 atoms, 144 k-points, 1,008-point k-mesh for the density of states): 4.5 to 5.0 min each on 16 vCPUs (AMD EPYC).", "Of these, the runs added for the analysis of the shells (methods run: r²SCAN+rVV10) used 72 vCPU-minutes.", "Of these, the runs added for the analysis of the band edges (methods run: r²SCAN+rVV10) used 79 vCPU-minutes.", "A calculation may also rest on runs that weren't added for it."]}}